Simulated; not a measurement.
{"formula": "Ca2Ni4SnSi", "space_group": "P-3m1", "property": "Mössbauer parameters", "of": {"nucleus": "119Sn"}, "method": {"name": "r²SCAN", "program": "dft", "known_error": "In our tests its isomer shifts missed 27 measured ones by 0.12 mm/s on average, and its splittings were typically a quarter off, and too large for tin(II)."}, "notes": ["The parameters are for atoms at rest. Velocities are for the γ ray of 23.87 keV. The splitting has the sign of eQVzz, for the excited level's tabulated quadrupole moment Q of −132 mb (Stone, IAEA, INDC(NDS)-0833, 2021).", "The isomer shift is against CaSnO₃ or SnO₂, from the density at the nucleus by a straight line that is fitted to the measured shifts of 27 sites. How well it ranks similar crystals hasn't been tested.", "Spin–orbit coupling is left out, which can move the gradients at and beside Sn. In our tests it moved some heavy elements' by next to nothing, and Bi's in Bi₂Se₃ by over half."], "structure": {"cell": {"a": 4.15, "c": 9.805}, "sites": [["Ca", "2d", "1/3", "2/3", 0.2547], ["Ni", "2d", "1/3", "2/3", 0.5332], ["Ni", "2d", "1/3", "2/3", 0.9575], ["Sn", "1a", 0, 0, 0], ["Si", "1b", 0, 0, 0.5]], "relaxed_in": "r²SCAN", "starting_structure": "a calculated one from the Open Quantum Materials Database"}, "values": {"sites": {"Sn": {"isomer_shift_mm_per_s": 1.56, "quadrupole_splitting_mm_per_s": -2.02, "Vzz_1e21_V_per_m2": 24.3, "asymmetry": 0, "Vzz_axis": "along c"}}}, "ground_state": {"method": "r²SCAN", "program": "dft", "energy_above_hull_meV_per_atom": 124, "magnetic_order": "none"}, "notes_on_the_results": {"notes": ["By Löwdin's projections, Sn's valence shell holds 1.39 s and 3.40 p electrons, of which the p orbital along the axis of Vzz holds 1.11 electrons, and the two across it 1.14 each on average. These counts move charge from anions to cations, so they compare only between sites with like neighbours, and to about 0.03 electron. In our tests an imbalance of under 0.2 electron followed the gradient poorly. In a few test crystals an s electron was worth about +3.6 mm/s of shift, and a p electron −0.4."]}, "run_times": {"this_property": ["r²SCAN single point with electric field gradients, 2 runs (8 atoms): 11 s (3,087 k-points) and 12 s (1,575 k-points) on 16 vCPUs.", "r²SCAN single point (8 atoms, 576 k-points): 38 s on 4 vCPUs (Intel Xeon).", "Together these used 8.7 vCPU-minutes."]}}